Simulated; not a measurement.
{"formula": "C10H14B2CdCl4N2O4", "space_group": "P-1", "property": "relaxed structure and formation energy", "method": {"name": "r²SCAN+rVV10", "program": "dft", "known_error": "On molecular and organic crystals with hydrogen in our tests, none with a Hubbard U, it put 14 formation energies 0.1 eV per atom below their measured enthalpies, and made volumes 5% too small, on average. Its competing phases and elements may have used any of our builds. Put on one zero, their energies agreed within 0.13 meV per atom in nine of ten, but about one magnetic run in fifty ended in another state."}, "notes": ["The hull is built from a list of measured and predicted phases of these elements, in the same method. Most of those were relaxed by a learned potential and then loosely by DFT, which in a few left the potential's cell as it was.", "The formation energy leaves out zero-point energy, which matters with so much hydrogen, and in our tests those of compounds rich in N–H bonds lay 0.06 to 0.19 eV per atom below their measured enthalpies.", "An organic compound can lie far above the hull and still keep, since its bonds change only over high barriers.", "The groups are judged by their atoms' distances, and leave out bonds to metals.", "A label such as N1 counts that element's sites, in the structure's order.", "Our list of phases has no other structure of this formula, so none was compared.", "The gap in r²SCAN+rVV10 is typically 20 to 30% too narrow, by our tests."], "values": {"formation_energy_eV_per_atom": -0.638, "energy_above_hull_meV_per_atom": 184, "cohesive_energy_eV_per_atom": 4.69, "band_gap_eV": 3.18, "gap_is_direct": true, "least_direct_gap_eV": 3.18, "density_g_per_cm3": 2.06, "volume_Å3_per_atom": 10.93, "magnetic_order": "none", "covalent_groups_of_non_metals_per_formula_unit": {"C5H7BNO2": 2}, "dimensions_of_bonding": 1, "is_polar": false, "nearest_neighbours_Å": {"H–O": 0.98, "N–H": 1.03, "H–C": 1.08, "B–O": 1.35, "C–C": 1.38, "H–Cl": 2.03, "Cd–Cl": 2.57}, "neighbours": {"N1 and N2": "1 H at 1.03 to 1.04 Å and 2 C at 1.34 Å (C–N–C 123°)", "H1, H2, H4, H5, H6, H12, H13 and H14": "1 C at 1.08 to 1.09 Å", "H3": "1 N at 1.04 Å, facing 1 Cl at 2.15 Å (N–H···Cl 145°)", "H7 and H10": "1 O at 0.98 Å, facing 1 O at 1.76 to 1.79 Å (O–H···O 170 to 179°)", "H8 and H11": "1 O at 0.98 to 0.99 Å, facing 1 Cl at 2.03 to 2.18 Å (O–H···Cl 168 to 169°)", "H9": "1 N at 1.03 Å, facing 1 Cl at 2.35 Å (N–H···Cl 140°)", "Cd": "6 Cl at 2.57 to 2.71 Å [CdCl₆ octahedron, angles 83 to 96°]", "B1 and B2": "2 O at 1.35 to 1.37 Å (120° apart) and 1 C at 1.57 to 1.58 Å", "C1, C4, C6 and C8": "1 H at 1.08 to 1.09 Å, 1 N at 1.34 Å and 1 C at 1.38 to 1.39 Å (N–C–C 119 to 121°)", "C2, C3, C9 and C10": "1 H at 1.08 Å and 2 C at 1.38 to 1.40 Å (C–C–C 118 to 122°)", "C5 and C7": "2 C at 1.39 to 1.40 Å (117° apart) and 1 B at 1.57 to 1.58 Å", "O1, O2, O3 and O4": "1 H at 0.98 to 0.99 Å and 1 B at 1.35 to 1.37 Å", "Cl1 and Cl4": "1 H at 2.18 to 2.35 Å (bonded to another atom) and 2 Cd at 2.66 to 2.71 Å (Cd–Cl–Cd 95 to 97°)", "Cl2 and Cl3": "1 H at 2.03 to 2.15 Å (bonded to another atom) and 1 Cd at 2.57 to 2.61 Å"}, "shortest_distances_of_other_pairs_Å": {"Cd–Cd": 3.94}, "lowest_mixture_of_other_formulas": [{"formula": "NH4CdCl3", "space_group": "Pnma", "share_of_atoms": 0.243, "formation_energy_eV_per_atom": -0.954, "structure_is_from": "the Materials Project"}, {"formula": "C", "share_of_atoms": 0.243}, {"formula": "HBO2", "space_group": "P2_1/c", "share_of_atoms": 0.216, "formation_energy_eV_per_atom": -2.038, "structure_is_from": "the Materials Project"}, {"formula": "NH4Cl", "space_group": "P-43m", "share_of_atoms": 0.162, "formation_energy_eV_per_atom": -0.706, "structure_is_from": "the Materials Project"}, {"formula": "CH4", "space_group": "I-43m", "share_of_atoms": 0.135, "formation_energy_eV_per_atom": -0.258, "structure_is_from": "the Materials Project"}], "energy_above_that_mixture_meV_per_atom": 184}, "structure": {"cell": {"a": 6.87, "b": 9.03, "c": 14.359, "alpha": 95.25, "beta": 103.66, "gamma": 108.29}, "sites": [["N", "2i", 0.1595, 0.4791, 0.2226], ["N", "2i", 0.2757, 0.4138, 0.8654], ["H", "2i", 0.1098, 0.2394, 0.1956], ["H", "2i", 0.1175, 0.2147, 0.3695], ["H", "2i", 0.1625, 0.4913, 0.1518], ["H", "2i", 0.1737, 0.4562, 0.4855], ["H", "2i", 0.2186, 0.7186, 0.2506], ["H", "2i", 0.2166, 0.1749, 0.8343], ["H", "2i", 0.2559, 0.0732, 0.5053], ["H", "2i", 0.2461, 0.921, 0.3627], ["H", "2i", 0.2505, 0.3997, 0.9322], ["H", "2i", 0.2785, 0.8399, 0.5935], ["H", "2i", 0.2815, -0.0036, 0.735], ["H", "2i", 0.3458, 0.6551, 0.8986], ["H", "2i", 0.369, 0.4596, 0.6188], ["H", "2i", 0.4133, 0.6974, 0.7365], ["Cd", "2i", 0.2462, 0.9354, 0.0534], ["B", "2i", 0.245, 0.7637, 0.4561], ["B", "2i", 0.2653, 0.1468, 0.64], ["C", "2i", 0.1326, 0.3382, 0.2505], ["C", "2i", 0.1392, 0.3279, 0.3465], ["C", "2i", 0.1726, 0.4637, 0.4106], ["C", "2i", 0.1962, 0.613, 0.2835], ["C", "2i", 0.204, 0.611, 0.3807], ["C", "2i", 0.2565, 0.2838, 0.8055], ["C", "2i", 0.2863, 0.2949, 0.7138], ["C", "2i", 0.3319, 0.5597, 0.8434], ["C", "2i", 0.3407, 0.4462, 0.6891], ["C", "2i", 0.3657, 0.5793, 0.7537], ["O", "2i", 0.2556, 0.9076, 0.4309], ["O", "2i", 0.2568, 0.0035, 0.6659], ["O", "2i", 0.2598, 0.1671, 0.5471], ["O", "2i", 0.2644, 0.7448, 0.5499], ["Cl", "2i", 0.1732, 0.2027, 0.0272], ["Cl", "2i", 0.2261, 0.9929, 0.2317], ["Cl", "2i", 0.2633, 0.6557, 0.0589], ["Cl", "2i", 0.3317, 0.9323, 0.8789]], "relaxed_in": "r²SCAN+rVV10", "before_relaxation": {"source": "a measured one from the Crystallography Open Database", "space_group": "P-1", "cell": {"a": 6.989, "b": 9.038, "c": 14.408, "alpha": 95.14, "beta": 103.63, "gamma": 107.87}, "sites": [["N", "2i", 0.155, 0.4771, 0.2199], ["N", "2i", 0.2788, 0.4108, 0.8662], ["H", "2i", 0.1055, 0.2453, 0.2022], ["H", "2i", 0.123, 0.229, 0.3653], ["H", "2i", 0.157, 0.482, 0.1612], ["H", "2i", 0.1767, 0.455, 0.4727], ["H", "2i", 0.2093, 0.7072, 0.2568], ["H", "2i", 0.2231, 0.1815, 0.8257], ["H", "2i", 0.2528, 0.0826, 0.5159], ["H", "2i", 0.2578, 0.9042, 0.3713], ["H", "2i", 0.261, 0.406, 0.9229], ["H", "2i", 0.2626, 0.8224, 0.5794], ["H", "2i", 0.2771, 0.0079, 0.7264], ["H", "2i", 0.3529, 0.6457, 0.8906], ["H", "2i", 0.364, 0.4565, 0.6291], ["H", "2i", 0.4094, 0.6785, 0.7387], ["Cd", "2i", 0.2476, 0.936, 0.0524], ["B", "2i", 0.2415, 0.7616, 0.4529], ["B", "2i", 0.2673, 0.1446, 0.6412], ["C", "2i", 0.1297, 0.3366, 0.2476], ["C", "2i", 0.1393, 0.327, 0.3434], ["C", "2i", 0.1729, 0.4621, 0.407], ["C", "2i", 0.191, 0.6106, 0.2807], ["C", "2i", 0.2016, 0.6088, 0.3778], ["C", "2i", 0.2584, 0.2815, 0.8058], ["C", "2i", 0.2884, 0.2929, 0.7149], ["C", "2i", 0.3359, 0.557, 0.8448], ["C", "2i", 0.3436, 0.4442, 0.6912], ["C", "2i", 0.3694, 0.5764, 0.7557], ["O", "2i", 0.2527, 0.9051, 0.429], ["O", "2i", 0.258, 0.0014, 0.6662], ["O", "2i", 0.2605, 0.1665, 0.5492], ["O", "2i", 0.26, 0.7405, 0.5459], ["Cl", "2i", 0.1665, 0.1988, 0.0251], ["Cl", "2i", 0.2276, 0.9912, 0.2289], ["Cl", "2i", 0.2607, 0.6564, 0.0575], ["Cl", "2i", 0.3379, 0.9324, 0.881]]}}, "measured": ["Measured at 100 K: a = 6.989 Å, b = 9.038 Å, c = 14.408 Å, α = 95.14°, β = 103.63° and γ = 107.87° (Yahsi et al., Crystal Growth & Design, 2015; COD 4512923). The relaxed volume is 2.5% smaller. In the measured cell, the relaxed fractional coordinates put every atom but H within 0.07 Å of its measured place, and every H within 0.23 Å. A measured place of H is often rough, above all where it was found with X-rays, which hardly see H and put it too near the atom that it is bonded to."], "notes_on_the_results": {"notes": ["DFT reaches this structure both by itself and after a learned potential has taken the relaxation's first steps. No distortion of lower symmetry was looked for, except any that an order of spins or orbitals brings, so the crystal may be unstable against one.", "Through its 6 Cl, Cd shares edges with 2 Cd. That count leaves out N, B, C and O.", "The strongest bonds, judged by their lengths, form chains and separate C₅H₇BO₂N groups, and the shortest contact between those is H–O at 1.76 Å. That joins two of one kind of part, and not parts of different kinds. Between atoms other than H it is O–O at 2.74 Å.", "The formation energy is relative to N₂ molecules, H₂ molecules, hcp Cd, α-rhombohedral B, graphite, O₂ molecules and Cl₂ molecules.", "No moments survive from a start with parallel spins.", "The band gap is direct, at a point near k = (0.1, 0.26, −0.44). The conduction bands are as low at the zone-boundary point k = (0, 0.5, −0.5), to within 0.01 eV. Here k is in the reciprocal axes of the conventional cell."]}, "run_times": {"relaxation_and_ground_state": ["The learned potential PET-MAD, first guess at the structure, which DFT may not use (74 atoms): 57 s on 4 vCPUs (AMD EPYC).", "r²SCAN+rVV10 single point, 2 runs (74 atoms, 12 k-points, spin-polarised): 17 to 20 s each on 16 vCPUs (AMD EPYC).", "r²SCAN+rVV10 relaxation, 3 runs (74 atoms): from 26 s (12 k-points, 8 steps) to 53 s (12 k-points, 13 steps) on 16 vCPUs (AMD EPYC), summing to 1.9 min.", "r²SCAN+rVV10 single point with band energies, 3 runs (74 atoms, 12 k-points): from 12 s (bands at 15 k-points) to 41 s (bands at 96 k-points) on 16 vCPUs (AMD EPYC), summing to 84 s.", "Together these used 66 vCPU-minutes."]}}